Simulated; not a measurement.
{"formula": "BaHoAuTe3", "space_group": "Cmcm", "property": "band gap", "method": {"name": "HSE06, without phonons or spin–orbit coupling, but for the values that name the coupling", "program": "our DFT code", "known_error": "In our tests on six semiconductors with 4f electrons in the core, HSE06's gap was narrower than the measured one, mostly an edge of absorption, by 0.35 eV on average and by up to 0.6."}, "notes": ["HSE06's band edges were sought on its k-mesh, at points where the ground state's bands lie at or near their edges, and where its own levels pointed to a narrower gap. So a place that symmetry doesn't fix is usually taken from those bands, and is only rough.", "Real 4f levels can lie within the gap, and absorb light below it.", "Coordinates of k are in the reciprocal axes of the conventional cell.", "The remaining notes are on the crystal's structure and ground state.", "Ho is calculated as trivalent, with its 4f electrons held in the core, so their moment and levels are left out. Its PAW file is pslibrary's, regenerated with an added f projector that was set by agreement with VASP.", "The ground state's values with spin–orbit coupling are our DFT code's without it, plus the changes that VASP finds in r²SCAN, since our DFT code can't add it with our PAW files that hold 4f electrons in the core."], "caution": "The crystal's structure or ground state is in some doubt; see the notes after the results.", "structure": {"cell": {"a": 4.438, "b": 14.913, "c": 11.357}, "sites": [["Ba", "4c", 0, 0.2419, 0.25], ["Ho", "4a", 0, 0, 0], ["Au", "4c", 0, 0.5363, 0.25], ["Te", "4c", 0, 0.9216, 0.25], ["Te", "8f", 0, 0.3605, 0.5493]], "relaxed_in": "r²SCAN+rVV10", "starting_structure": "a calculated one from the Alexandria database"}, "values": {"band_gap_eV": 1.15, "gap_type": "indirect", "valence_top_at": "Γ", "conduction_bottom_at": "zone-boundary point k = (0, 1, 0)", "least_direct_gap_eV": 1.45, "least_direct_gap_at": "near k = (0, 0.5, 0)", "band_gap_with_spin_orbit_eV": 0.96, "least_direct_gap_with_spin_orbit_eV": 1.28}, "ground_state": {"method": "r²SCAN+rVV10", "program": "our DFT code", "energy_above_hull_meV_per_atom": 0, "band_gap_eV": 0.83, "band_gap_with_spin_orbit_eV": 0.65, "magnetic_order_without_4f_moments": "none"}, "notes_on_the_results": {"notes": ["The gap with spin–orbit coupling is HSE06's, less the 0.19 eV that the coupling takes from the gap in VASP's r²SCAN on this structure. That is only an estimate, and may be too wide, since VASP's band edges weren't searched for. The least direct gap with it is estimated in the same way. The coupling can't be added in our DFT code, since our PAW files with 4f electrons in the core are only scalar-relativistic.", "The remaining notes are on the crystal's structure and ground state.", "The ground state's band edges weren't searched for again with spin–orbit coupling, so its gap with that may be too wide."]}, "run_times": {"this_property": ["Our DFT code, HSE06 single point with band energies (12 atoms, 48 k-points, bands at 1 k-point): 5.0 min on 16 vCPUs (Intel Xeon)."]}}